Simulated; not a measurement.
{"formula": "CoGa2TeO8", "space_group": "Cmmm", "property": "electric field gradients and quadrupole couplings", "method": {"name": "r²SCAN+U (U = 2.3 eV on Co)", "program": "dft", "known_error": "In our tests on 74 crystals, none a known magnet or with a U, 83 quadrupole couplings lay typically 10% from the measured ones, but small ones can be far off, and in four salts with nearly degenerate d orbitals Fe's Mössbauer splittings were mostly 1.6 to 3 times too large."}, "notes": ["The gradients are for atoms at rest. Vzz is the tensor's principal value of largest size. A coupling is the size of eQVzz/h, for the isotope's tabulated quadrupole moment Q (Stone, IAEA, INDC(NDS)-0833, 2021). A site's number counts its element's sites in the structure's order.", "Spin–orbit coupling is left out, which can move the gradients at and beside Te. In our tests it moved some heavy elements' by next to nothing, and Bi's in Bi₂Se₃ by over half.", "The gradients are those of the magnetic state, whose order, uneven filling of the orbitals or slight distortion can give a site a gradient or an asymmetry that the structure's symmetry forbids. Where it makes a site's atoms differ, the largest is given. An NQR line leaves out the hyperfine field of that order, which would split it.", "The remaining notes are on the crystal's structure and ground state.", "In our tests on oxides, the gap in r²SCAN with a U missed measured ones by 0.5 eV on average, and was about as often too wide as too narrow.", "r²SCAN+U can choose the wrong magnetic order, or give one to a crystal that really has none."], "caution": "Some of these results are doubtful; see the notes after them.", "structure": {"cell": {"a": 6.236, "b": 6.533, "c": 5.905}, "sites": [["Co", "2a", 0, 0, 0], ["Ga", "4l", 0, 0.5, 0.2408], ["Te", "2d", 0, 0, 0.5], ["O", "4g", 0.2942, 0, 0], ["O", "4h", 0.3064, 0, 0.5], ["O", "8n", 0, 0.1882, 0.2475]], "relaxed_in": "r²SCAN+U (U = 2.3 eV on Co)", "starting_structure": "a guess, made by putting other elements into a known structure and scaling its cell"}, "values": {"sites": {"Co": {"Vzz_1e21_V_per_m2": -8.85, "asymmetry": 0.91, "isotope": "59Co", "quadrupole_coupling_size_MHz": 89.8, "highest_NQR_line_MHz": 17.5}, "Ga": {"Vzz_1e21_V_per_m2": 6.44, "asymmetry": 0.25, "Vzz_axis": "along b (towards a neighbouring O)", "isotope": "69Ga", "quadrupole_coupling_size_MHz": 26.6, "highest_NQR_line_MHz": 13.5}, "Te": {"Vzz_1e21_V_per_m2": 5.84, "asymmetry": 0.5}, "O1": {"Vzz_1e21_V_per_m2": 9.68, "asymmetry": 0.69, "isotope": "17O", "quadrupole_coupling_size_MHz": 5.99, "highest_NQR_line_MHz": 1.67}, "O2": {"Vzz_1e21_V_per_m2": 10.7, "asymmetry": 0.92, "isotope": "17O", "quadrupole_coupling_size_MHz": 6.6, "highest_NQR_line_MHz": 1.77}, "O3": {"Vzz_1e21_V_per_m2": -15.0, "asymmetry": 0.41, "isotope": "17O", "quadrupole_coupling_size_MHz": 9.31, "highest_NQR_line_MHz": 2.71}}}, "ground_state": {"method": "r²SCAN+U", "program": "dft", "energy_above_hull_meV_per_atom": 73, "magnetic_order": "antiferromagnetic"}, "notes_on_the_results": {"notes": ["By Löwdin's projections, Ga's p orbital along the axis of Vzz holds 0.43 electrons, and the two across it 0.43 each on average. These counts move charge from anions to cations, so they compare only between sites with like neighbours, and to about 0.03 electron. In our tests an imbalance of under 0.2 electron followed the gradient poorly.", "Where the asymmetry is near 1, Vzz's sign and axis say little.", "The remaining notes are on the crystal's structure and ground state.", "The electrons with a U may settle in several states, and this is the lowest that a search found in this cell."]}, "run_times": {"this_property": ["r²SCAN+U single point with electric field gradients (24 atoms, 192 k-points, spin-polarised): 34 s on 16 vCPUs (AMD EPYC).", "r²SCAN+U single point (24 atoms, 192 k-points, spin-polarised): 46 s on 16 vCPUs (AMD EPYC).", "Together these used 21 vCPU-minutes."]}}